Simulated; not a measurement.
{"formula": "Mg2Ni3In2", "space_group": "R3m", "property": "relaxed structure and formation energy", "method": {"name": "r²SCAN", "program": "dft", "known_error": "On alloys and other crystals with few anions or none in our tests, it missed measured formation enthalpies by 0.05 eV per atom and volumes by 1.5% on average. Its competing phases and elements may have used any of our builds. Put on one zero, their energies agreed within 0.13 meV per atom in nine of ten, but about one magnetic run in fifty ended in another state."}, "notes": ["A learned potential took the relaxation's first steps, and DFT finished it. No distortion of lower symmetry was looked for, except any that an order of spins or orbitals brings, so the crystal may be unstable against one.", "The hull is built from a list of measured and predicted phases of these elements, in the same method. Most of those were relaxed by a learned potential and then loosely by DFT, which in a few left the potential's cell as it was.", "In our tests the cohesive energies of 22 transition metals missed by 0.4 eV per atom on average, and a compound carries its elements' errors in proportion.", "The states at the Fermi level are averaged over about 0.1 eV.", "A label such as Mg1 counts that element's sites, in the structure's order.", "The formation energy is relative to hcp Mg, ferromagnetic fcc Ni and tetragonal In."], "caution": "Some of these results are doubtful; see the notes after them.", "values": {"formation_energy_eV_per_atom": -0.204, "energy_above_hull_meV_per_atom": 4, "cohesive_energy_eV_per_atom": 3.37, "band_gap_eV": 0.0, "states_at_fermi_level_per_eV_per_atom": 0.33, "unenhanced_sommerfeld_coefficient_mJ_per_K2_per_mol_of_atoms": 0.78, "density_g_per_cm3": 6.72, "volume_Å3_per_atom": 16.05, "magnetic_order": "none", "dimensions_of_bonding": 3, "is_polar": true, "nearest_neighbours_Å": {"Mg–Ni": 2.57, "Ni–In": 2.57}, "neighbours": {"Mg1": "5 Ni (1 at 2.65, 1 at 2.69 and 3 at 2.72 Å) and 6 In (3 at 2.96 and 3 at 3.04 Å)", "Mg2": "7 Ni (3 at 2.57, 1 at 2.60 and 3 at 2.69 Å) and 3 In at 3.00 Å", "Ni1": "4 Mg (3 at 2.57 and 1 at 2.65 Å), 4 In (1 at 2.57 and 3 at 2.71 Å) and 3 Ni at 2.97 Å", "Ni2": "4 In (3 at 2.58 and 1 at 2.68 Å), 4 Mg (1 at 2.60 and 3 at 2.72 Å) and 3 Ni at 2.96 Å", "Ni3": "4 In at 2.67 Å, 4 Mg at 2.69 Å and 6 Ni (3 at 2.96 and 3 at 2.97 Å)", "In1": "7 Ni (1 at 2.57, 3 at 2.58 and 3 at 2.67 Å) and 3 Mg at 3.04 Å", "In2": "5 Ni (1 at 2.67, 1 at 2.68 and 3 at 2.71 Å) and 6 Mg (3 at 2.96 and 3 at 3.00 Å)"}, "lowest_mixture_of_other_formulas": [{"formula": "MgNiIn", "space_group": "Fddd", "share_of_atoms": 0.643, "formation_energy_eV_per_atom": -0.218, "structure_is_from": "Alexandria"}, {"formula": "MgNi2", "space_group": "P6_3/mmc", "share_of_atoms": 0.214, "formation_energy_eV_per_atom": -0.167, "structure_is_from": "the Materials Project"}, {"formula": "NiIn", "space_group": "P6/mmm", "share_of_atoms": 0.143, "formation_energy_eV_per_atom": -0.222, "structure_is_from": "the Materials Project"}], "energy_above_that_mixture_meV_per_atom": 4}, "structure": {"cell": {"a": 4.319, "c": 20.865}, "sites": [["Mg", "3a", 0, 0, 0], ["Mg", "3a", 0, 0, 0.4899], ["Ni", "3a", 0, 0, 0.1269], ["Ni", "3a", 0, 0, 0.6146], ["Ni", "3a", 0, 0, 0.8713], ["In", "3a", 0, 0, 0.2503], ["In", "3a", 0, 0, 0.7431]], "relaxed_in": "r²SCAN", "before_relaxation": {"source": "a guess, made by putting other elements into another crystal's structure, and relaxing or resizing it with learned potentials", "space_group": "R3m", "cell": {"a": 4.319, "c": 20.885}, "sites": [["Mg", "3a", 0, 0, 0], ["Mg", "3a", 0, 0, 0.4895], ["Ni", "3a", 0, 0, 0.1265], ["Ni", "3a", 0, 0, 0.6145], ["Ni", "3a", 0, 0, 0.8715], ["In", "3a", 0, 0, 0.2505], ["In", "3a", 0, 0, 0.7428]]}}, "notes_on_the_results": {"notes": ["Learned potentials relaxed some other structures of this formula and put them higher, and DFT didn't calculate them, so one may still be lower. The nearest is in space group R-3m, and is estimated to lie about 30 meV per atom higher.", "The relaxed crystal is itself among the listed phases, one built by analogy with a form of Mg₂Ni₃Sn₂.", "No lower state came from starting with parallel spins."]}, "run_times": {"relaxation_and_ground_state": ["The learned potential PET-OMat, first guess at the structure, which DFT may not use (7 atoms): 9 s on 4 vCPUs (Intel Xeon).", "r²SCAN single point, 5 runs (7 atoms): from 8 s (108 k-points, spin-polarised) to 20 s (864 k-points) on 4 vCPUs (AMD EPYC), summing to 60 s.", "r²SCAN relaxation (7 atoms, 392 k-points, 4 steps): 17 s on 4 vCPUs (AMD EPYC).", "r²SCAN relaxation (7 atoms, 864 k-points, 4 steps): 13 s on 16 vCPUs (AMD EPYC).", "r²SCAN single point with band energies (7 atoms, 500 k-points, bands at 213 k-points): 32 s on 4 vCPUs (AMD EPYC).", "Together these used 11 vCPU-minutes."]}}